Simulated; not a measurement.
{"series": "Selective deposition: a molecule's loss from a layer of PhSH [benzenethiol] on bare W(110), by each co-reactant", "what_changes": "the co-reactant", "about": "These values are gathered from the members' own records, and the series may have further members that aren't given here. A pair of members is compared in the methods that have both. The methods disagree on it if two put it in opposite orders, each by more than any stated margin, and it's otherwise too close to tell if one is within that margin. Signs are counted likewise. A percentage is null where the mean size is within the margin. Agreement between methods doesn't show that they're right.", "quantities": [{"quantity": "the energy of the fastest reaction's top, from the reactants, in eV", "methods_and_checks": ["Each member is the first loss from one small, full layer, of a molecule from its better-held half (or of the nearest pairs, for a disulfide). A molecule's going back as it came is left out of the losses by heat. Which sorts were searched depends on what lies near those molecules, such as a proton of the face's, so a difference between members may be their packings' doing. A lower path, or another reaction altogether, may exist. Plane-wave PAW DFT on slabs in the DFT code. Learned potentials proposed the structures, r²SCAN+rVV10 converged them, and any other method is a single point on those. Energies have no zero-point terms. The fastest of the searched reactions is taken for each member, by transition-state theory at 250 °C and 10 Pa, so its sort can change along the series. No rate can exceed the gas's collisions with a site. A star marks what is bound to the surface, and an amorphous face is one small patch, whose sites may not be typical. A product can fall back until its by-product leaves, or until a further step uses it up, which is assumed to take a second. An H atom that splits off an arriving molecule on a metal is assumed not to return. This method's transition states missed our check against measurements: r²SCAN+rVV10 put 18 of 19, mostly of small molecules on silicon and metals, lower against the gas than experiments do, and was off by 0.38 eV on average (76% of their mean size, or 3.7 decades in a rate at 250 °C), and rev-vdW-DF2 by 0.30 eV (59%). A second check judged r²SCAN+rVV10's mean errors by pass marks that we fixed beforehand. Its measurements are mostly of small molecules, and its desorptions mostly of weakly bound ones, near 200 K. The 55 free-energy barriers to desorption from metals were 22% off, mostly too high, which passes, but is no better than guessing one value for all (rev-vdW-DF2 was 30% off, mostly too low, and misses). Without Au and Ag r²SCAN+rVV10's error is 32%, which would miss. The 31 on bare oxides and graphite were 18% off, which passes (rev-vdW-DF2 was 29% off, and misses). The 20 prefactors of desorption were 1.5 decades off, mostly too high, which only just passes, but is no better than guessing one value for all. The 16 free-energy barriers to a first reaction on metals were 26% off, mostly too low, which misses (rev-vdW-DF2 was 26% off, mostly too low, and misses). The 14 free-energy barriers to a layer's decomposition on metals were 51% off, mostly too high, which misses, and is no better than guessing one value for all (rev-vdW-DF2 was 50% off, and misses). The worst was four times too high, in a perfect layer that left its fragments no free site, and 3 more layers gave no value. The 10 chances that a precursor reacts at a collision were 4.2 decades off, too high in 8, which misses, and is no better than guessing one value for all (rev-vdW-DF2 was 4.0 decades off, too high in 8, and misses). About half of those references are our estimates from the dose that saturates a face, whereas the calculation is for its best site. The 12 chances that H₂ or CH₄ reacts at a collision with a metal were 1.6 decades off, too high in 12, which passes (rev-vdW-DF2 was 1.0 decades off, too high in 10, and passes). The 43 full layers' densities were 27% off, which misses. On metals the outcome was right for 42 of 43 molecules that react on heating, and 18 of 27 that leave whole, which misses. Another 5 of its slowest cases hadn't ended. No rate was checked for a precursor of Mo, Ru or Hf, on a native oxide, or for any precursor on a layer. These are calculated steps on ideal slabs, and no forecast of whether or where a film grows, even where the methods agree. A rule that we built on such steps called 22 of 50 published cases of selective deposition rightly (44%), where always saying “no selectivity” gets 25."], "members": [{"member": "H₂ [hydrogen]", "note": "C₆H₅S* + H₂ → PhSH + H*. In r²SCAN+rVV10 its products lie 3.00 eV above that top, which can matter more to its rate. Its cell is the wider one. The layer is crowded, in that its weakest molecule gains 0.3 eV less than a lone one in r²SCAN+rVV10. Any one molecule's loss can relieve that, so a fast loss may only thin the layer.", "r²SCAN+rVV10": 0.94, "rev-vdW-DF2": 0.96, "optB88-vdW": 0.93}]}, {"quantity": "the fastest reaction's barrier from the bound molecule, in eV", "methods_and_checks": ["Each member is the first loss from one small, full layer, of a molecule from its better-held half (or of the nearest pairs, for a disulfide). A molecule's going back as it came is left out of the losses by heat. Which sorts were searched depends on what lies near those molecules, such as a proton of the face's, so a difference between members may be their packings' doing. A lower path, or another reaction altogether, may exist. Plane-wave PAW DFT on slabs in the DFT code. Learned potentials proposed the structures, r²SCAN+rVV10 converged them, and any other method is a single point on those. Energies have no zero-point terms. The fastest of the searched reactions is taken for each member, by transition-state theory at 250 °C and 10 Pa, so its sort can change along the series. No rate can exceed the gas's collisions with a site. A star marks what is bound to the surface, and an amorphous face is one small patch, whose sites may not be typical. A product can fall back until its by-product leaves, or until a further step uses it up, which is assumed to take a second. An H atom that splits off an arriving molecule on a metal is assumed not to return. This method's transition states missed our check against measurements: r²SCAN+rVV10 put 18 of 19, mostly of small molecules on silicon and metals, lower against the gas than experiments do, and was off by 0.38 eV on average (76% of their mean size, or 3.7 decades in a rate at 250 °C), and rev-vdW-DF2 by 0.30 eV (59%). A second check judged r²SCAN+rVV10's mean errors by pass marks that we fixed beforehand. Its measurements are mostly of small molecules, and its desorptions mostly of weakly bound ones, near 200 K. The 55 free-energy barriers to desorption from metals were 22% off, mostly too high, which passes, but is no better than guessing one value for all (rev-vdW-DF2 was 30% off, mostly too low, and misses). Without Au and Ag r²SCAN+rVV10's error is 32%, which would miss. The 31 on bare oxides and graphite were 18% off, which passes (rev-vdW-DF2 was 29% off, and misses). The 20 prefactors of desorption were 1.5 decades off, mostly too high, which only just passes, but is no better than guessing one value for all. The 16 free-energy barriers to a first reaction on metals were 26% off, mostly too low, which misses (rev-vdW-DF2 was 26% off, mostly too low, and misses). The 14 free-energy barriers to a layer's decomposition on metals were 51% off, mostly too high, which misses, and is no better than guessing one value for all (rev-vdW-DF2 was 50% off, and misses). The worst was four times too high, in a perfect layer that left its fragments no free site, and 3 more layers gave no value. The 10 chances that a precursor reacts at a collision were 4.2 decades off, too high in 8, which misses, and is no better than guessing one value for all (rev-vdW-DF2 was 4.0 decades off, too high in 8, and misses). About half of those references are our estimates from the dose that saturates a face, whereas the calculation is for its best site. The 12 chances that H₂ or CH₄ reacts at a collision with a metal were 1.6 decades off, too high in 12, which passes (rev-vdW-DF2 was 1.0 decades off, too high in 10, and passes). The 43 full layers' densities were 27% off, which misses. On metals the outcome was right for 42 of 43 molecules that react on heating, and 18 of 27 that leave whole, which misses. Another 5 of its slowest cases hadn't ended. No rate was checked for a precursor of Mo, Ru or Hf, on a native oxide, or for any precursor on a layer. These are calculated steps on ideal slabs, and no forecast of whether or where a film grows, even where the methods agree. A rule that we built on such steps called 22 of 50 published cases of selective deposition rightly (44%), where always saying “no selectivity” gets 25."], "members": [{"member": "H₂ [hydrogen]", "note": "C₆H₅S* + H₂ → PhSH + H*. In r²SCAN+rVV10 its products lie 3.00 eV above that top, which can matter more to its rate. Its cell is the wider one. The layer is crowded, in that its weakest molecule gains 0.3 eV less than a lone one in r²SCAN+rVV10. Any one molecule's loss can relieve that, so a fast loss may only thin the layer.", "r²SCAN+rVV10": 1.0, "rev-vdW-DF2": 1.02, "optB88-vdW": 1.02}]}, {"quantity": "the fastest reaction's effective free-energy barrier G at 250 °C and 10 Pa, in eV, such that its rate for a site is (kT/h) exp(−G/kT)", "methods_and_checks": ["Each member is the first loss from one small, full layer, of a molecule from its better-held half (or of the nearest pairs, for a disulfide). A molecule's going back as it came is left out of the losses by heat. Which sorts were searched depends on what lies near those molecules, such as a proton of the face's, so a difference between members may be their packings' doing. A lower path, or another reaction altogether, may exist. Plane-wave PAW DFT on slabs in the DFT code. Learned potentials proposed the structures, r²SCAN+rVV10 converged them, and any other method is a single point on those. Energies have no zero-point terms. The fastest of the searched reactions is taken for each member, by transition-state theory at 250 °C and 10 Pa, so its sort can change along the series. No rate can exceed the gas's collisions with a site. A star marks what is bound to the surface, and an amorphous face is one small patch, whose sites may not be typical. A product can fall back until its by-product leaves, or until a further step uses it up, which is assumed to take a second. An H atom that splits off an arriving molecule on a metal is assumed not to return. This method's transition states missed our check against measurements: r²SCAN+rVV10 put 18 of 19, mostly of small molecules on silicon and metals, lower against the gas than experiments do, and was off by 0.38 eV on average (76% of their mean size, or 3.7 decades in a rate at 250 °C), and rev-vdW-DF2 by 0.30 eV (59%). A second check judged r²SCAN+rVV10's mean errors by pass marks that we fixed beforehand. Its measurements are mostly of small molecules, and its desorptions mostly of weakly bound ones, near 200 K. The 55 free-energy barriers to desorption from metals were 22% off, mostly too high, which passes, but is no better than guessing one value for all (rev-vdW-DF2 was 30% off, mostly too low, and misses). Without Au and Ag r²SCAN+rVV10's error is 32%, which would miss. The 31 on bare oxides and graphite were 18% off, which passes (rev-vdW-DF2 was 29% off, and misses). The 20 prefactors of desorption were 1.5 decades off, mostly too high, which only just passes, but is no better than guessing one value for all. The 16 free-energy barriers to a first reaction on metals were 26% off, mostly too low, which misses (rev-vdW-DF2 was 26% off, mostly too low, and misses). The 14 free-energy barriers to a layer's decomposition on metals were 51% off, mostly too high, which misses, and is no better than guessing one value for all (rev-vdW-DF2 was 50% off, and misses). The worst was four times too high, in a perfect layer that left its fragments no free site, and 3 more layers gave no value. The 10 chances that a precursor reacts at a collision were 4.2 decades off, too high in 8, which misses, and is no better than guessing one value for all (rev-vdW-DF2 was 4.0 decades off, too high in 8, and misses). About half of those references are our estimates from the dose that saturates a face, whereas the calculation is for its best site. The 12 chances that H₂ or CH₄ reacts at a collision with a metal were 1.6 decades off, too high in 12, which passes (rev-vdW-DF2 was 1.0 decades off, too high in 10, and passes). The 43 full layers' densities were 27% off, which misses. On metals the outcome was right for 42 of 43 molecules that react on heating, and 18 of 27 that leave whole, which misses. Another 5 of its slowest cases hadn't ended. No rate was checked for a precursor of Mo, Ru or Hf, on a native oxide, or for any precursor on a layer. These are calculated steps on ideal slabs, and no forecast of whether or where a film grows, even where the methods agree. A rule that we built on such steps called 22 of 50 published cases of selective deposition rightly (44%), where always saying “no selectivity” gets 25."], "members": [{"member": "H₂ [hydrogen]", "note": "C₆H₅S* + H₂ → PhSH + H*. In r²SCAN+rVV10 its products lie 3.00 eV above that top, which can matter more to its rate. In r²SCAN+rVV10 that rate is 10^-30.8 s⁻¹. Its cell is the wider one. The layer is crowded, in that its weakest molecule gains 0.3 eV less than a lone one in r²SCAN+rVV10. Any one molecule's loss can relieve that, so a fast loss may only thin the layer.", "r²SCAN+rVV10": 4.55, "rev-vdW-DF2": 4.09, "optB88-vdW": 3.8}]}]}